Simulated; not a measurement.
{"formula": "ThSi", "space_group": "Pnma", "property": "orbital make-up of the electronic states", "method": {"name": "r²SCAN, with Löwdin's projections of the states", "program": "our DFT code", "known_error": "In our tests on 61 crystals, our DFT code and VASP agreed within 0.05 eV on a centre and 1 point on a share nine times in ten, but another choice of orbitals often changes a share by 10 to 60% of itself, and typically moves a centre by 0.1 eV, or by 0.3 for an early metal's d and 0.7 for a metal's p."}, "notes": ["Our DFT code projects the states on free atoms' orbitals, made orthogonal by Löwdin's method, and our own script averages over energy, so counts and shares are approximate.", "A shell's centre is the mean energy of the middle 80% of its filled states, over all its element's atoms, and its marks are the means around their 10% and 90% points. Its count includes its share of the bonds, so a formally empty shell has one too.", "Energies are from the Fermi level, and states are counted down to −12 eV, or −17 for Th 6d and Si 3p. A shell may have gaps between its marks, so its centre is a mean and needn't be a level. Weight in a distant band can pull a mark far out, and the centre too.", "Densities of states are of both spins, and are converged to about 5%, except beside narrow peaks and in dips. Those at the Fermi level are averaged over about 0.1 eV, so beside a steep edge they take in its tail.", "The rest of the states lies in shells that aren't named, such as most elements' outer s, or in no orbital, as between the atoms. Most metals' empty p shells aren't projected on, so their neighbours' counts and shares take in part of that weight.", "The d shell of Th is wide enough to take in part of the neighbours' states, so its weight in the filled states and at the Fermi level can be too high.", "The f shell of Th is empty in the free atom, so its count is mixed in from other states, and its weight in the filled states and at the Fermi level depends much on the projection.", "These states are calculated without spin–orbit coupling, which would split Th 5f and Th 6d."], "caution": "The crystal's structure or ground state is in some doubt; see the notes after the results.", "values": {"filled_shells": {"Th 6d": {"electrons_per_atom": 2.9, "centre_eV": -2.15, "lower_mark_eV": -6.6, "upper_mark_eV": -0.4}, "Th 5f": {"electrons_per_atom": 0.4, "centre_eV": -1.67, "lower_mark_eV": -5.0, "upper_mark_eV": -0.2}, "Si 3p": {"electrons_per_atom": 2.7, "centre_eV": -2.83, "lower_mark_eV": -5.7, "upper_mark_eV": -1.0}}, "states_at_the_fermi_level_per_eV_per_atom": 0.55, "mean_states_per_eV_per_atom_in_ranges_from_the_fermi_level": {"−1.5 to 0 eV": 0.68, "−0.3 to 0 eV": 0.6, "0 to 0.3 eV": 0.67, "0 to 1.5 eV": 1.0}, "shares_at_the_fermi_level_percent": {"Th 6d": 51, "Th 5f": 21, "Si 3p": 19, "the rest": 10}, "states_at_the_fermi_level_per_eV_per_atom_of_its_element": {"Th 6d": 0.56, "Th 5f": 0.23, "Si 3p": 0.21}}, "structure": {"cell": {"a": 7.99, "b": 4.127, "c": 5.917}, "sites": [["Th", "4c", 0.18, 0.25, 0.1236], ["Si", "4c", 0.0379, 0.25, 0.6262]], "relaxed_in": "r²SCAN", "starting_structure": "a measured one from the Crystallography Open Database"}, "ground_state": {"method": "r²SCAN", "program": "our DFT code", "energy_above_hull_meV_per_atom": 0, "magnetic_order": "none"}, "notes_on_the_results": {"notes": ["Within 1.5 eV of the Fermi level the density of states, per eV and atom and averaged over about 0.1 eV, is highest (1.67) at the upper end of that range. Within 1.5 eV of the Fermi level it is lowest (0.33) at the lower end of that range.", "The remaining notes are on the crystal's structure and ground state.", "Only estimates put some other structures of this formula higher, so one may still be lower. They rest partly on a stored DFT result in our DFT code's r²SCAN, and partly on a structure that a learned potential relaxed, and DFT didn't."]}, "run_times": {"this_property": ["Our DFT code, r²SCAN single point with density of states (8 atoms, 270 k-points, 1,584-point k-mesh for the density of states): 17 s on 16 vCPUs (AMD EPYC)."]}}